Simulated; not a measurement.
{"formula": "Ca4MgS5", "space_group": "Immm", "property": "effective masses", "method": {"name": "r²SCAN without spin–orbit coupling or phonons, as the bare bands' conductivity masses, averaged over each edge's carriers at 300 K", "program": "The DFT code and BoltzTraP2 26.3.1", "known_error": "In our tests against HSE06 with spin–orbit coupling, r²SCAN's mean masses were 8% off for the electrons of 12 semiconductors and 13% off for the holes of nine, which were mostly too light."}, "notes": ["A carrier's mass is the harmonic mean over directions.", "The distance to the next band is the least at one k-point, among the states within 0.1 eV of the edge.", "Coordinates of k are in the reciprocal axes of the conventional cell.", "The remaining notes are on the crystal's structure and ground state.", "The gap in r²SCAN is typically 20 to 30% too narrow, by our tests."], "caution": "Some of these results are doubtful; see the notes after them.", "values": {"electron_mass_mₑ": 0.46, "electron_masses_by_direction_mₑ": {"along b": 0.45, "along a": 0.45, "along c": 0.48}, "electron_density_of_states_mass_mₑ": 1.1, "effective_density_of_conduction_states_at_300_K_per_cm3": 3e+19, "conduction_bottom_at": "zone-boundary point k = (0, 0, 1)", "distance_to_the_next_conduction_band_eV": 0.03, "hole_mass_mₑ": 0.93, "hole_masses_by_direction_mₑ": {"along b": 0.74, "along a": 1.1, "along c": 1.1}, "hole_density_of_states_mass_mₑ": 1.2, "effective_density_of_valence_states_at_300_K_per_cm3": 3.4e+19, "valence_top_at": "Γ", "distance_to_the_next_valence_band_eV": 0.0}, "structure": {"cell": {"a": 3.95, "b": 5.636, "c": 19.79}, "sites": [["Ca", "4i", 0, 0, 0.1969], ["Ca", "4i", 0, 0, 0.4019], ["Mg", "2a", 0, 0, 0], ["S", "2d", 0.5, 0, 0.5], ["S", "4j", 0.5, 0, 0.0919], ["S", "4j", 0.5, 0, 0.2992]], "relaxed_in": "r²SCAN", "starting_structure": "a calculated one from the Alexandria database"}, "ground_state": {"method": "r²SCAN", "program": "dft", "energy_above_hull_meV_per_atom": 28, "magnetic_order": "none"}, "notes_on_the_results": {"notes": ["HSE06 puts the conduction bottom at zone-boundary point k = (0.5, 0, 0.5), so the electrons' masses may differ from these."]}, "run_times": {"this_property": ["r²SCAN single point with band energies (10 atoms, 40 k-points, bands at 59 k-points): 17 s on 4 vCPUs (AMD EPYC).", "r²SCAN single point with band energies, 5 runs (10 atoms, 40 k-points): from 9 s to 17 s (both of those: bands at 320 k-points) on 16 vCPUs (AMD EPYC), summing to 67 s.", "BoltzTraP2, band interpolation and Boltzmann transport (10 atoms, 6 bands, 644 irreducible k-points): 43 s on 4 vCPUs (Intel Xeon).", "Together these used 22 vCPU-minutes."]}}